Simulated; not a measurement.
{"formula": "Ga6AlSn", "space_group": "P4/mmm", "property": "optical response and colour of a metal", "method": {"name": "r²SCAN", "program": "dft", "known_error": "In our tests on 21 metals, its reflectance near 633 nm missed the measured one by 4 percentage points in the median, but by 19 to 28 in copper, TiN and AuAl₂, and in an earlier test by 38 in VN."}, "notes": ["The spectrum is that of independent particles, without local fields or spin–orbit coupling. The free electrons' damping isn't calculated, but taken as 0.1 eV. The transitions between bands are smeared by 0.1 eV, and their lifetimes, which would smooth peaks and dips, are left out.", "A reflectance is a flat surface's at normal incidence, and the colour is that of its mirror reflection in daylight. They and ε are means over polarisations. The film is free-standing and has that mean ε, and the sunlight is AM1.5G. The sphere is far smaller than the wavelength, and a value for a range is a mean over photon energy.", "The lowest plasmon is taken as the first energy at which ε₁ rises through zero with an ε₂ under 2, or under 5 if that zero is sharp. The strongest peak of energy loss can lie far higher. Over 8 eV ε₁ often grazes zero, so the plasmon can be many eV wide, and another zero could have counted. Its energy hasn't been tested against measurement.", "The remaining notes are on the crystal's structure and ground state.", "r²SCAN puts grey tin, the reference for Sn, about 0.1 eV per atom too far below white tin, the metal (against the real difference in Mehl et al., arXiv:2010.07168). So a metal's formation energy can be about 0.1 eV too high for each Sn atom, as our fit to measured intermetallics also finds, with a wide scatter. That changes its energy above the hull only where elemental Sn is a competing phase."], "caution": "The crystal's structure or ground state is in some doubt; see the notes after the results.", "structure": {"cell": {"a": 3.989, "c": 9.542}, "sites": [["Ga", "1a", 0, 0, 0], ["Ga", "1b", 0, 0, 0.5], ["Ga", "4i", 0, 0.5, 0.2274], ["Al", "1c", 0.5, 0.5, 0], ["Sn", "1d", 0.5, 0.5, 0.5]], "relaxed_in": "r²SCAN", "starting_structure": "a calculated one from the Alexandria database"}, "values": {"unscreened_plasma_energy_of_free_electrons_eV": 10.35, "least_unscreened_plasma_energy_over_polarisations_eV": 9.16, "polarisation_of_plasmon_and_onset": "across c", "lowest_plasmon_eV": 13.81, "interband_onset_eV": null, "reflectance_percent": {"450 nm": 91, "550 nm": 91, "633 nm": 91, "650 nm": 91}, "permittivity_at_633_nm": {"ε1": -59, "ε2": 25}, "interband_ε2": {"0.5 eV": 193, "0.75 eV": 87, "1 eV": 64, "1.25 eV": 77, "1.5 eV": 57, "2 eV": 22, "3 eV": 6.2, "5 eV": 1.1}, "plasmonic_quality_−ε1/ε2_at_633_nm": 2.3, "colour_CIELAB": {"L*": 96, "a*": 0, "b*": 0, "C*": 0}, "sunlight_absorbed_by_an_opaque_piece_percent": 10, "daylight_through_a_10_nm_film_percent": 8, "width_of_hyperbolic_range_eV": 0.0, "absorption_of_a_small_sphere_in_water_um2_per_um3": {"400 to 700 nm": 2.4, "700 to 1350 nm": 0.87}, "mean_interband_ε2_from_800_to_2500_nm": 85}, "ground_state": {"method": "r²SCAN", "program": "dft", "energy_above_hull_meV_per_atom": 167, "magnetic_order": "none"}, "notes_on_the_results": {"notes": ["The free electrons' plasma energy is 10.35 eV (10.9 across c and 9.2 along c). The plasmon is given for light polarised across c, where the crystal conducts best. With the transitions between bands, the lowest plasmon lies at 13.81 eV, where that polarisation's ε₁ rises through zero and ε₂, with the free electrons' part, is 0.07.", "For light polarised across c, the ε₂ of the transitions between bands is already over 1 at 0.3 eV, the lowest energy that is looked at, so no onset is given. A clear window, in which it stays under 1 just above the plasmon, is looked for only where the plasmon lies under 5 eV.", "The absorption of a small sphere of it in water has no strong, clear peak between 0.5 and 5 eV, but rises to 22 μm² per μm³ by 5 eV. The sphere's plasmon needs ε₁ near −3.5 and a small ε₂.", "The remaining notes are on the crystal's structure and ground state.", "The crystal's relaxation moved far from the starting structure."]}, "run_times": {"this_property": ["r²SCAN single point with independent-particle optics (8 atoms, 384 k-points, 192-point k-mesh for the optics, 96 bands, k·p interpolation between the k-points): 80 s on 4 vCPUs (AMD EPYC)."]}}